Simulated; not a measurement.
{"formula": "AgAlP2S6", "space_group": "C2", "property": "piezoelectric response", "method": {"name": "r²SCAN+rVV10, from the Berry phases and stresses of strained cells, the Born charges and the vibrations at Γ, at 0 K, with the response to a field in r²SCAN", "program": "dft", "known_error": "In our tests of r²SCAN on three crystals like wurtzite, d₃₃ was 2 to 20% from the measured one, and a soft crystal's coefficients, or those whose electrons' and atoms' parts largely cancel, can be much further off."}, "notes": ["The coefficients are the independent ones of one domain, in Voigt's notation, with x along a and y in the plane of a and b. e is for a held strain, and d for a free crystal. Both change sign in the inverted crystal.", "The remaining notes are on the crystal's structure and ground state.", "r²SCAN+rVV10 puts Cu's and Ag's filled d levels too high, so such a compound's gap is typically 0.6 to 1.1 eV too narrow, and can close."], "caution": "Some of these results are doubtful; see the notes after them.", "values": {"largest_longitudinal_e_C_per_m2": 0.04, "largest_longitudinal_d_pC_per_N": 0.8, "largest_shear_d_pC_per_N": 2.3, "size_of_hydrostatic_d_pC_per_N": 0.1, "largest_longitudinal_g_mV_m_per_N": 13.7, "largest_thickness_coupling_k2_percent": 0.0, "largest_shear_thickness_coupling_k2_percent": 0.1, "largest_clamped_film_e31f_C_per_m2": 0.06, "largest_harvesting_figure_GPa": 0.04, "e_C_per_m2": {"e14": -0.01, "e16": 0.04, "e21": 0.03, "e22": -0.04, "e23": 0.0, "e25": 0.0, "e34": 0.02, "e36": -0.01}, "d_pC_per_N": {"d14": -0.7, "d16": 1.1, "d21": 0.4, "d22": -0.5, "d23": 0.1, "d25": 0.3, "d34": 2.2, "d36": -0.1}, "elastic_constants_GPa": {"C11": 124, "C12": 45.3, "C13": 5.5, "C22": 125, "C23": 6.3, "C33": 35.6, "C44": 7.2, "C55": 8.4, "C66": 39.3, "C15": 0.5, "C25": -1.1, "C35": -0.3, "C46": -1.2}}, "structure": {"cell": {"a": 6.016, "b": 10.429, "c": 6.762, "beta": 106.75}, "sites": [["Ag", "2a", 0, 0, 0], ["Al", "2a", 0, 0.666, 0], ["P", "4c", 0.0554, 0.3334, 0.1697], ["S", "4c", 0.2134, 0.506, 0.2516], ["S", "4c", 0.2265, 0.6803, 0.7514], ["S", "4c", 0.2549, 0.8131, 0.249]], "relaxed_in": "r²SCAN+rVV10", "starting_structure": "a calculated one, made by putting other elements into a structure from the Materials Project or the Crystallography Open Database and relaxing it with the learned potential PET-OMat"}, "ground_state": {"method": "r²SCAN+rVV10", "program": "dft", "energy_above_hull_meV_per_atom": 0, "magnetic_order": "none"}, "notes_on_the_results": {"notes": ["The longitudinal e is largest in size along (x, y, z) = (0.86, 0.51, −0.09), at +0.04 C/m². Of that, +0.15 comes from the electrons with the atoms held, and −0.11 from the atoms' shifts, to which the vibration at 293 cm⁻¹ (71% S and 24% Al, by kinetic energy) gives −0.18.", "A plate's most nearly longitudinal thickness vibration has a coupling k² of under 0.1%, however the plate is cut. A shear thickness vibration's k² is up to 0.1%, with the normal along (x, y, z) = (−0.22, 0.00, 0.98). Its motion is along (x, y, z) = (0.00, 1.00, 0.00), with an e of 0.02 C/m² in size and a stiffness at zero field of 9.2 GPa. The static permittivity along that normal is 5.2.", "In a film that its substrate holds in the plane, the transverse coefficient e₃₁,f, which is the charge on its faces for a stretch in the plane, is up to 0.06 C/m² in size, with the film's normal along (x, y, z) = (−0.84, 0.50, 0.23). With that normal, e₃₁,f is −0.06 C/m² for a stretch along (x, y, z) = (0.48, 0.87, −0.14), against 0.00 for one across that. Of the −0.06, −0.22 comes from the electrons with the atoms held, and +0.16 from the atoms' shifts, to which the vibration at 293 cm⁻¹ (71% S and 24% Al, by kinetic energy) gives +0.23. The harvesting figure e₃₁,f²/ε is under 0.1 GPa.", "In size, the largest longitudinal d is 0.8 pC/N, along (x, y, z) = (−0.25, 0.53, 0.81). The largest voltage coefficient g of a plate with electrodes on its faces, which is d over the free crystal's permittivity, both along its normal, is 13.7 mV m/N, along (x, y, z) = (−0.08, 0.43, 0.90). The largest shear coefficient of any cut is 2.3 pC/N in size, with the field along c, which is (x, y, z) = (−0.29, 0.00, 0.96), and the shear in a plane that contains the field. The hydrostatic coefficient, which is the polarisation that an equal pressure on all sides gives, is 0.1 pC/N in size. For a field along the polar axis, in whichever sense gives the larger result, the least of the three principal strain coefficients is −0.5 pC/N. That is no further from zero than its error of 0.8 pC/N, so its sign isn't settled.", "No total e here reaches 0.1 C/m², and two programs' values can differ by 0.02 C/m², so e and the figures that follow from it are rough."]}, "run_times": {"this_property": ["r²SCAN+rVV10 finite-difference Γ-point phonons with their ground state (10 atoms, 100 k-points): 81 s on 16 vCPUs (AMD EPYC).", "r²SCAN DFPT permittivity and Born charges with their ground state (10 atoms, 100 k-points, further k-points of its own for the field's response): 20 s on 16 vCPUs (AMD EPYC).", "r²SCAN+rVV10 single point with Berry-phase polarisation, 9 runs (10 atoms, 4×4×4 k-mesh): 12 to 17 s each on 4 vCPUs (AMD EPYC), summing to 2.2 min.", "Together these used 36 vCPU-minutes."]}}